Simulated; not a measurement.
{"formula": "Ca2NF", "space_group": "Fd-3m", "property": "refractive index and optical absorption", "method": {"name": "r²SCAN by independent particles, moved to HSE06's gap, without excitons, local fields, phonons or spin–orbit coupling", "program": "dft", "known_error": "In our tests on 54 crystals with direct gaps over 1.2 eV, it missed the refractive index measured below the gap by 3% on average, while Abbe numbers were about a quarter too high, and absorption near the edge was often only half the measured."}, "notes": ["The onsets share the error of HSE06's gap. In our tests on 150 semiconductors to which it gave 1 to 4 eV, HSE06 missed the measured gap by 0.3 eV on average, and was up to about 1 eV too narrow in ionic ones.", "The remaining notes are on the crystal's structure and ground state.", "The gap in r²SCAN is typically 20 to 30% too narrow, by our tests."], "structure": {"origin_choice": 2, "cell": {"a": 9.93}, "sites": [["Ca", "32e", 0.2396, 0.2396, 0.2396], ["N", "16c", 0, 0, 0], ["F", "16d", 0.5, 0.5, 0.5]], "relaxed_in": "r²SCAN", "starting_structure": "a calculated one from the Open Quantum Materials Database"}, "values": {"refractive_index_at_long_wavelengths": 2.0, "electronic_permittivity": 4.02, "refractive_index_at_589_nm": 2.1, "abbe_number": 13, "onset_of_direct_absorption_at_1_per_μm_eV": 3.04, "onset_above_band_gap_eV": 0.04, "onset_of_direct_absorption_at_10_per_μm_eV": 3.59, "direct_absorption_at_589_nm_per_μm": 0, "efficiency_of_an_ideal_solar_cell_0.5_μm_thick_by_direct_absorption_percent": 4.1}, "ground_state": {"method": "r²SCAN", "program": "dft", "energy_above_hull_meV_per_atom": 0, "magnetic_order": "none"}, "notes_on_the_results": {"notes": ["Every transition is moved up by 0.72 eV, which makes the least direct gap 3.00 eV, as in HSE06. That is also its band gap, to within 0.02 eV.", "The transition across r²SCAN's least direct gap, at Γ, is allowed: its Kane energy 2|p|²/m is 2.0 eV, as a mean over polarisations. That is summed over the 6 transitions within about 0.03 eV of the lowest.", "Up to 10 eV, the mean ε₂, smoothed, has peaks of 4.4 at 5.2 eV, 4.1 at 7.0 eV, 4.8 at 8.7 eV and 4.5 at 9.3 eV.", "Sunlight (AM1.5G) offers 1.9 mA/cm² above the band gap of 3.00 eV, of which a film 500 nm thick on a mirror, with no reflection at its front, absorbs 1.6. With only the radiative loss of a perfect absorber with that gap, a film's efficiency would be 4.1%."]}, "run_times": {"this_property": ["HSE06 single point (16 atoms, 4×4×4 k-mesh): 18 s on 16 vCPUs (Intel Xeon).", "r²SCAN single point with independent-particle optics, 2 runs (16 atoms, 4×4×4 k-mesh): 9 s (1 k-point for the optics, 64 empty bands) and 1.8 min (92 empty bands) on 4 vCPUs (Intel Xeon).", "Together these used 13 vCPU-minutes."]}}